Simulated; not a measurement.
{"formula": "Cd3AsI2Cl", "space_group": "Pm", "property": "effective masses", "method": {"name": "r²SCAN+rVV10 without spin–orbit coupling or phonons, as the bare bands' conductivity masses, averaged over each edge's carriers at 300 K", "program": "The DFT code and BoltzTraP2 26.3.1", "known_error": "In our tests against HSE06 with spin–orbit coupling, r²SCAN's mean masses were 8% off for the electrons of 12 semiconductors and 13% off for the holes of nine, which were mostly too light."}, "notes": ["A carrier's mass is the harmonic mean over directions.", "The distance to the next band is the least at one k-point, among the states within 0.1 eV of the edge.", "Spin–orbit coupling on its heavy atoms can change the masses markedly.", "The remaining notes are on the crystal's structure and ground state.", "The gap in r²SCAN+rVV10 is typically 20 to 30% too narrow, by our tests."], "caution": "The crystal's structure or ground state is in some doubt; see the notes after the results.", "values": {"electron_mass_mₑ": 0.18, "electron_masses_by_direction_mₑ": {"along b": 0.15, "at 2° from [10−1]": 0.18, "along [101]": 0.21}, "electron_density_of_states_mass_mₑ": 0.17, "effective_density_of_conduction_states_at_300_K_per_cm3": 1.8e+18, "conduction_bottom_at": "Γ", "distance_to_the_next_conduction_band_eV": 1.02, "hole_mass_mₑ": 0.43, "hole_masses_by_direction_mₑ": {"along b": 0.16, "at 11° from c": 2.1, "at 11° from the normal to the bc plane": 3.6}, "hole_density_of_states_mass_mₑ": 0.94, "effective_density_of_valence_states_at_300_K_per_cm3": 2.3e+19, "valence_top_at": "Γ", "distance_to_the_next_valence_band_eV": 0.18}, "structure": {"cell": {"a": 6.942, "b": 4.552, "c": 7.35, "beta": 80.82}, "sites": [["Cd", "1a", 0, 0, 0], ["Cd", "1a", 0.1968, 0, 0.4756], ["Cd", "1b", 0.4735, 0.5, 0.8327], ["As", "1a", 0.3242, 0, 0.7813], ["I", "1a", 0.8236, 0, 0.3688], ["I", "1b", 0.3641, 0.5, 0.2566], ["Cl", "1b", 0.8396, 0.5, 0.8719]], "relaxed_in": "r²SCAN+rVV10", "starting_structure": "a calculated one, made by putting other elements into a structure from the Materials Project or the Crystallography Open Database and relaxing it with the learned potential PET-OMat"}, "ground_state": {"method": "r²SCAN+rVV10", "program": "dft", "energy_above_hull_meV_per_atom": 38, "magnetic_order": "none"}, "notes_on_the_results": {"notes": ["The remaining notes are on the crystal's structure and ground state.", "The crystal's relaxation moved far from the starting structure."]}, "run_times": {"this_property": ["r²SCAN+rVV10 single point with band energies, 2 runs (7 atoms, 48 k-points): 23 s (bands at 74 k-points) and 33 s (bands at 76 k-points) on 4 vCPUs (Intel Xeon).", "r²SCAN+rVV10 single point with band energies, 4 runs (7 atoms, 48 k-points): from 12 s (bands at 179 k-points) to 25 s (bands at 320 k-points) on 16 vCPUs (Intel Xeon), summing to 77 s.", "BoltzTraP2, band interpolation and Boltzmann transport (7 atoms, 3 bands, 555 irreducible k-points): 22 s on 4 vCPUs (Intel Xeon).", "Together these used 26 vCPU-minutes."]}}